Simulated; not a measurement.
{"material": "BeO with Mg on 50% of the cation sites, stress-free", "series": ["Wurtzites with 24 Mg on cation sites, in a cell of 48 formula units, stress-free: the host changes", "BeO with n Mg on cation sites, in a cell of 48 formula units, stress-free: the number n changes"], "method": "Plane-wave PAW DFT in our DFT code, with static nuclei, in a neutral periodic cell of 48 formula units, Be24Mg24O48. Structures were searched with the learned potential PET-MAD, which also proposed the steps, and relaxed on r²SCAN+rVV10's forces at the k-point (¼, ¼, ¼). Values in r²SCAN, PBEsol and LDA are each relaxed again in that functional, on its own lattice, and HSE06's are single points on the r²SCAN+rVV10 structures. Energies, gaps and charges are taken on four k-points that include Γ, after a search for lower electronic states, which also tries spin in the main method, and in the others if the gap is narrow. A gap is between the last filled and the first empty level there, a defect's included. The smooth cutoff is centred at 570 eV, or 510 eV in HSE06. The cell's size and c/a are free, and it keeps its hexagonal or cubic shape. The cations are in one fixed quasi-random arrangement. Coordinations are Hoppe's effective ones, with their weighted bond lengths. The layered structure is the wurtzite's own cell, relaxed with each column's mean buckling held at zero, so it needn't be a minimum. Rock salt and zinc blende have a quasi-random arrangement of their own. Two cells' levels are lined up by the mean electrostatic potential at their O atoms. There is no vibrational, surface or interface energy.", "known_errors": ["The checks against measurements give mean differences, for r²SCAN+rVV10 unless another method is named. Our marks were set beforehand. A value's is in brackets, and changes between compositions or stresses have to be within 50% of their size, with 80% going the right way.", "The lattice constant a, against AlScN and GaScN films: 0.8% off on 13 values (mark 1%); the changes are 31% off; 9 of 9 go the right way. This met our marks.", "The ratio c/a, against AlScN, AlBN, GaScN and ZnMgO films: 0.9% off on 20 values (mark 1.5%); the changes are 33% off; 12 of 12 go the right way. This met our marks.", "The HSE06 gap, against AlScN, AlBN, AlYN and ZnMgO films: 12% off on 13 values (mark 10%); the changes are 39% off; 7 of 8 go the right way. This missed our marks.", "The dopant's share past which rock salt is lower than wurtzite, against where it first appears in films: 33% off on 4 values (mark 25%). This missed our marks. It's 49% against 35 to 40% in AlScN, 37% against 58% in ZnMgO, and 19% against 30% in AlCrN.", "Other dopants weren't checked, nor the effects of vacancies or strain.", "VASP's r²SCAN+rVV10 differs by 1% on 7 energies (of 339 meV per formula unit on average).", "In undoped crystals, on 33 energies (of 350 meV per formula unit on average), the differences from the RPA are 3% for r²SCAN+rVV10, 5% for r²SCAN, 9% for PBEsol, 6% for LDA and 4% for HSE06.", "A doped cell's stress-free phases are searched twice, the second time harder. So a lower form may remain.", "Another quasi-random arrangement of the dopants changed 36 energies between phases by 5% on average, and 27 meV per formula unit at most."], "energy_over_the_wurtzite_phase_meV_per_formula_unit": {"layered hexagonal (held flat)": {"r²SCAN+rVV10": 153.7, "r²SCAN": 152.7, "PBEsol": 149.1, "LDA": 155.5, "HSE06": 155.2, "methods_agree_on_the_sign": "yes"}, "zinc blende": {"r²SCAN+rVV10": 75.3, "r²SCAN": 75.8, "PBEsol": 69.0, "LDA": 68.8, "HSE06": 77.0, "methods_agree_on_the_sign": "yes"}}, "lowest_of_these": {"r²SCAN+rVV10": "wurtzite", "r²SCAN": "wurtzite", "PBEsol": "wurtzite", "LDA": "wurtzite", "HSE06": "wurtzite"}, "changes": {"from": "BeO, stress-free", "the layered hexagonal (held flat) phase's energy over the wurtzite phase's, in meV per formula unit": {"r²SCAN+rVV10": -136.9, "r²SCAN": -112.3, "PBEsol": -148.4, "LDA": -179.6, "HSE06": -104.2, "methods_agree_on_the_sign": "yes"}, "the zinc blende phase's energy over the wurtzite phase's, in meV per formula unit": {"r²SCAN+rVV10": 61.7, "r²SCAN": 61.6, "PBEsol": 55.6, "LDA": 56.5, "HSE06": 61.2, "methods_agree_on_the_sign": "yes"}, "the wurtzite phase's gap, in eV": {"r²SCAN+rVV10": -3.4, "r²SCAN": -3.38, "PBEsol": -3.22, "LDA": -3.41, "HSE06": -3.43, "methods_agree_on_the_sign": "yes"}, "the wurtzite phase's last filled and first empty levels, in eV": {"HSE06": [-0.23, -3.66]}}, "phases": {"wurtzite": {"search": "PET-MAD relaxed 51 starts, of which 51 kept this phase, and r²SCAN+rVV10 refined 2.", "r²SCAN+rVV10": {"a_A": 3.042, "c_A": 4.53, "c_over_a": 1.489, "mean_u": 0.4008, "least_and_most_buckling_of_a_column_A": [0.22, 0.69], "volume_per_cation_site_A3": 18.15, "by_element": {"Be": {"coordination": 3.8, "bond_A": 1.66, "bader_charge_e": 1.76}, "Mg": {"coordination": 4.2, "bond_A": 1.963, "bader_charge_e": 1.73}, "O": {"coordination": 3.2, "bond_A": 1.744, "bader_charge_e": -1.75}}}, "r²SCAN": {"a_A": 3.048, "c_A": 4.541}, "PBEsol": {"a_A": 3.051, "c_A": 4.548}, "LDA": {"a_A": 3.017, "c_A": 4.493}, "gap_eV": {"r²SCAN+rVV10": 5.15, "r²SCAN": 5.18, "PBEsol": 4.3, "LDA": 4.53, "HSE06": 6.19}}, "layered hexagonal (held flat)": {"r²SCAN+rVV10": {"a_A": 3.097, "c_A": 4.416, "c_over_a": 1.426, "mean_u": 0.5, "least_and_most_buckling_of_a_column_A": [0.0, 0.0], "volume_per_cation_site_A3": 18.34, "by_element": {"Be": {"coordination": 3.1, "bond_A": 1.619, "bader_charge_e": 1.76}, "Mg": {"coordination": 4.5, "bond_A": 1.984, "bader_charge_e": 1.74}, "O": {"coordination": 2.6, "bond_A": 1.703, "bader_charge_e": -1.75}}}, "r²SCAN": {"a_A": 3.098, "c_A": 4.455}, "PBEsol": {"a_A": 3.112, "c_A": 4.408}, "LDA": {"a_A": 3.084, "c_A": 4.316}, "gap_eV": {"r²SCAN+rVV10": 4.3, "r²SCAN": 4.33, "PBEsol": 3.52, "LDA": 3.71, "HSE06": 5.32}, "last_filled_and_first_empty_levels'_shifts_from_the_wurtzite_phase_eV": {"HSE06": [0.65, -0.23]}}, "rock salt": {"search": "PET-MAD relaxed 27 starts, of which 0 kept this phase, and r²SCAN+rVV10 refined 2.", "not_found": "In r²SCAN+rVV10 it distorted past our own limit of 0.40 Å rms. It ended 0.53 Å rms from that lattice's sites. That end lies at +222.1 meV per formula unit from the wurtzite phase."}, "zinc blende": {"search": "PET-MAD relaxed 51 starts, of which 51 kept this phase, and r²SCAN+rVV10 refined 2.", "r²SCAN+rVV10": {"a_A": 4.174, "volume_per_cation_site_A3": 18.18, "by_element": {"Be": {"coordination": 3.9, "bond_A": 1.688, "bader_charge_e": 1.76}, "Mg": {"coordination": 4.0, "bond_A": 1.935, "bader_charge_e": 1.72}, "O": {"coordination": 3.4, "bond_A": 1.764, "bader_charge_e": -1.74}}}, "r²SCAN": {"a_A": 4.182}, "PBEsol": {"a_A": 4.186}, "LDA": {"a_A": 4.14}, "gap_eV": {"r²SCAN+rVV10": 5.23, "r²SCAN": 5.26, "PBEsol": 4.37, "LDA": 4.61, "HSE06": 6.26}, "last_filled_and_first_empty_levels'_shifts_from_the_wurtzite_phase_eV": {"HSE06": [-0.22, -0.14]}}}, "r²SCAN+rVV10_structure_of_the_wurtzite_phase": {"cell_A": [[9.125, 0.0, 0.0], [0.0, 10.537, 0.0], [0.0, 0.0, 9.06]], "fractional_positions": {"Be": "0.9925 0.0046 0.0021; 0.1678 0.2395 0.9970; 0.9957 0.0260 0.5090; 0.1043 0.2710 0.5216; 0.9897 0.1741 0.7600; 0.1508 0.4058 0.7582; 0.9870 0.6625 0.2682; 0.9863 0.4844 0.5202; 0.9952 0.6613 0.7512; 0.3457 0.1854 0.2706; 0.5063 0.4088 0.2618; 0.5248 0.2513 0.5108; 0.5296 0.9173 0.2648; 0.5080 0.9669 0.7562; 0.8305 0.2515 0.9938; 0.6776 0.0153 0.5066; 0.8276 0.2501 0.5189; 0.6787 0.1741 0.7506; 0.8285 0.4072 0.7557; 0.6632 0.4881 0.0019; 0.8353 0.9186 0.2735; 0.6837 0.4851 0.5133; 0.8310 0.6804 0.5230; 0.6849 0.6427 0.7648", "Mg": "0.9965 0.1651 0.2416; 0.1522 0.4085 0.2379; 0.9847 0.4932 0.9771; 0.1539 0.7515 0.0117; 0.1574 0.9306 0.2385; 0.1420 0.7564 0.4819; 0.1636 0.9283 0.7507; 0.3439 0.0160 0.0142; 0.5035 0.2558 0.9849; 0.3490 0.0087 0.4701; 0.3255 0.1819 0.7100; 0.5093 0.4238 0.7287; 0.3339 0.4882 0.0025; 0.5095 0.7490 0.9606; 0.3418 0.6706 0.2557; 0.3248 0.4779 0.4815; 0.5287 0.7499 0.5212; 0.3187 0.6574 0.7306; 0.6923 0.0006 0.9909; 0.6645 0.1626 0.2504; 0.8245 0.4192 0.2555; 0.8445 0.7554 0.0047; 0.6708 0.6646 0.2396; 0.8399 0.9126 0.7058", "O": "0.9669 0.9946 0.1832; 0.1879 0.2296 0.1865; 0.9846 0.1798 0.4556; 0.1248 0.4057 0.4521; 0.0026 0.0343 0.6874; 0.1292 0.2616 0.6919; 0.9987 0.1672 0.9471; 0.1582 0.3913 0.9507; 0.9882 0.5225 0.1907; 0.1454 0.7420 0.2351; 0.9773 0.6344 0.4521; 0.1430 0.9451 0.4539; 0.9954 0.4900 0.7097; 0.1330 0.7495 0.6988; 0.9998 0.6636 0.9236; 0.1570 0.9340 0.9793; 0.3631 0.0161 0.2334; 0.4881 0.2604 0.2039; 0.3579 0.1967 0.4569; 0.5319 0.4072 0.4595; 0.3546 0.9943 0.6900; 0.5284 0.2441 0.6935; 0.3165 0.1809 0.9292; 0.5172 0.4302 0.9385; 0.3474 0.4853 0.2334; 0.5051 0.7753 0.1969; 0.3376 0.6697 0.4772; 0.5415 0.9239 0.4444; 0.3033 0.4714 0.7029; 0.5294 0.7139 0.7309; 0.3243 0.6640 0.9593; 0.5091 0.9317 0.9233; 0.6780 0.9816 0.2037; 0.8308 0.2541 0.1713; 0.6763 0.1726 0.4621; 0.8330 0.4048 0.4687; 0.6592 0.0176 0.6920; 0.8324 0.2512 0.7004; 0.6870 0.1739 0.9336; 0.8104 0.4002 0.9367; 0.6422 0.4864 0.1856; 0.8523 0.7613 0.2216; 0.6851 0.6350 0.4526; 0.8391 0.9495 0.4607; 0.6980 0.4985 0.6924; 0.8326 0.7207 0.6896; 0.6875 0.6401 0.9536; 0.8656 0.9213 0.9234"}}, "run_times": ["one phase's search with PET-MAD, and its r²SCAN+rVV10 relaxations in our DFT code, 6 runs (96 atoms): 105 to 769 s each on 8 vCPUs (AMD EPYC, AMD EPYC 9755).", "one route's r²SCAN+rVV10 relaxations and elastic bands in our DFT code, with starts and steps from PET-MAD (96 atoms): 218 s on 8 vCPUs (AMD EPYC 9755).", "r²SCAN+rVV10 single points in our DFT code, with a search for lower electronic states and Bader charges (96 atoms): 229 s on 8 vCPUs (AMD EPYC 9755).", "the phases, bands and saddle relaxed again in r²SCAN, in our DFT code, with steps from PET-MAD (96 atoms): 86 s on 8 vCPUs (AMD EPYC 9755).", "r²SCAN single points in our DFT code, with a search for lower electronic states (96 atoms): 52 s on 8 vCPUs (AMD EPYC 9755).", "the phases, bands and saddle relaxed again in PBEsol, in our DFT code, with steps from PET-MAD (96 atoms): 57 s on 8 vCPUs (AMD EPYC 9755).", "PBEsol single points in our DFT code, with a search for lower electronic states (96 atoms): 31 s on 8 vCPUs (AMD EPYC 9755).", "the phases, bands and saddle relaxed again in LDA, in our DFT code, with steps from PET-MAD (96 atoms): 55 s on 8 vCPUs (AMD EPYC 9755).", "LDA single points in our DFT code, with a search for lower electronic states (96 atoms): 28 s on 8 vCPUs (AMD EPYC 9755).", "HSE06 single points in our DFT code, with a search for lower electronic states (96 atoms): 18 s on one H100."]}